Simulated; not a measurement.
{"formula": "Ti2Pt2GaSb", "space_group": "I-42d", "property": "Mössbauer parameters", "of": {"nucleus": "121Sb"}, "method": {"name": "r²SCAN", "program": "dft", "known_error": "In our tests its isomer shifts missed 16 measured ones by 0.5 mm/s on average, and its quadrupole couplings missed 83 measured ones of various elements, three of them Sb's, by 10% in the median."}, "notes": ["The parameters are for atoms at rest. Velocities are for the γ ray of 37.13 keV. The coupling is eQVzz, for the ground level's tabulated quadrupole moment Q of −543 mb (Stone, IAEA, INDC(NDS)-0833, 2021).", "The isomer shift is against InSb, from the density at the nucleus by a straight line that is fitted to the measured shifts of 16 sites. In our tests that line put InSb itself at +0.47 mm/s, and not at zero. How well it ranks similar crystals hasn't been tested.", "Spin–orbit coupling is left out, which can move the gradients at and beside Pt and Sb. In our tests it moved some heavy elements' by next to nothing, and Bi's in Bi₂Se₃ by over half.", "The remaining notes are on the crystal's structure and ground state.", "In an intermetallic compound, boride, carbide or silicide of a transition metal, the gap in r²SCAN can be too wide as well as too narrow.", "With spin–orbit coupling a gap in r²SCAN is usually too narrow, so it needn't be nearer the real one than the gap without."], "structure": {"cell": {"a": 6.087, "c": 12.15}, "sites": [["Ti", "8c", 0, 0, 0.2438], ["Pt", "8d", 0.2412, 0.25, 0.125], ["Ga", "4a", 0, 0, 0], ["Sb", "4b", 0, 0, 0.5]], "relaxed_in": "r²SCAN", "starting_structure": "a calculated one from the Open Quantum Materials Database"}, "values": {"sites": {"Sb": {"isomer_shift_mm_per_s": 2.4, "quadrupole_coupling_mm_per_s": -0.57, "Vzz_1e21_V_per_m2": 1.3, "asymmetry": 0, "Vzz_axis": "along c"}}}, "ground_state": {"method": "r²SCAN", "program": "dft", "energy_above_hull_meV_per_atom": 0, "magnetic_order": "none"}, "notes_on_the_results": {"notes": ["By Löwdin's projections, Sb's valence shell holds 1.59 s and 3.74 p electrons, of which the p orbital along the axis of Vzz holds 1.25 electrons, and the two across it 1.25 each on average. These counts move charge from anions to cations, so they compare only between sites with like neighbours, and to about 0.03 electron. In our tests an imbalance of under 0.2 electron followed the gradient poorly. In a few test crystals an s electron was worth about −19 mm/s of shift, and a p electron +1."]}, "run_times": {"this_property": ["r²SCAN single point with electric field gradients (12 atoms, 200 k-points): 23 s on 4 vCPUs (AMD EPYC).", "r²SCAN single point (12 atoms, 200 k-points): 36 s on 4 vCPUs (AMD EPYC).", "Together these used 3.9 vCPU-minutes."]}}